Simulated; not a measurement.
{"formula": "MoO3", "space_group": "Pna2_1", "property": "point defect", "of": {"defect": "interstitial H"}, "method": {"name": "HSE06 supercell at one k-point, with the atoms held where r²SCAN left them after a search in PBEsol, and corrected for its size", "program": "VASP 6.6.1, with our DFT code for the band gap and the permittivities, and pydefect 0.10.1 for the correction", "known_error": "Hydrogen's levels were 0.09 eV from measured ones on average in eight semiconductors, though in wide gaps it came out deep where a shallow state is also seen."}, "notes": ["Charges from +1 to −1 were calculated, in a supercell of 64 atoms whose images lie 10.6 Å apart. There, at one mean-value k-point, away from Γ, VASP relaxed twelve defect structures with PBEsol, and then, with r²SCAN, the best at each charge that the defect held. A relaxation stops, often at its first step in the second functional, once it is predicted to gain under 4 meV more in the first or 8 meV in the second, and that gain is counted. One that runs out of steps may have up to 50 meV left. The size correction (after Kumagai and Oba) uses a static permittivity of 10 to 125 by axis.", "Only its likeliest places were calculated, so a lower one may have been missed. Only the nearest neighbours are listed, so longer bonds may be left out.", "A shallow level's depth isn't the hybrid's own, since the model takes its mass and permittivity from the study in r²SCAN. In such a compound of Mo, HSE06's gap may be too wide as well as too narrow, and the levels' depths err with it.", "The remaining notes are on the crystal's structure and ground state.", "The gap in r²SCAN is typically 20 to 30% too narrow, by our tests."], "caution": "Some of these results are doubtful; see the notes after them.", "structure": {"cell": {"a": 5.587, "b": 5.423, "c": 7.163}, "sites": [["Mo", "4a", 0.0834, 0.006, 0], ["O", "4a", 0.0083, 0.9309, 0.2479], ["O", "4a", 0.1987, 0.2867, 0.4594], ["O", "4a", 0.2488, 0.271, 0.0362]], "relaxed_in": "r²SCAN", "starting_structure": "a calculated one from the Materials Project"}, "values": {"host_band_gap_eV": 3.08, "stable_charges": [1, 0], "transition_levels": [{"charges": "+1/0", "above_valence_band_eV": 3.06, "below_conduction_band_eV": 0.02, "kind": "shallow donor"}]}, "ground_state": {"method": "r²SCAN", "program": "our DFT code", "energy_above_hull_meV_per_atom": 0, "magnetic_order": "none"}, "notes_on_the_results": {"notes": ["VASP then ran HSE06 on two of the defect's structures and on the perfect cell, with the atoms held. Those are the states that were stable in r²SCAN or might become so, and the hybrid hasn't tested any other charge. The valence-band top is the perfect cell's highest level, moved by r²SCAN's step from its k-point to the true top, and the gap of 3.1 eV is HSE06's by our DFT code.", "As the Fermi level rises through the gap, the defect's charge goes from +1 to 0. (+1/0) is shallow: no deeper state of its electron was found, and a hydrogen-like model with a calculated band mass of 0.61 free-electron masses binds it by roughly 0.016 eV. No negative state was found to be stable in the gap.", "Counting from the valence-band top, the study from r²SCAN's energies, in the same gap, has (+1/0) shallow, about 0.016 eV from the conduction-band bottom by a hydrogen-like model.", "At a charge of +1, it has 1 O at 0.97 Å.", "In HSE06 some of the charge is in a band at a charge of 0, so that state is left out.", "These further numbers aren't settled. A state at a charge of 0 isn't counted, since some of the charge is in a band. If it is counted, then by HSE06's own states, at +1 and 0, (+1/0) lies 0.27 eV inside the conduction band. The energy of so spread an electron depends on the cell. At its one k-point, the perfect crystal's lowest empty level lies 0.39 eV above the conduction-band bottom, and the electron gains up to 0.15 eV by exchange with itself.", "The remaining notes are on the crystal's structure and ground state.", "The crystal's relaxation began in space group Pc with 16 atoms in the primitive cell, and ended within 0.03 Å of the higher symmetry of space group Pna2_1."]}, "run_times": {"this_property": ["Our DFT code, r²SCAN single point (16 atoms, 48 k-points): 7 s on 4 vCPUs (AMD EPYC).", "Our DFT code, HSE06 single point with band energies (16 atoms, 54 k-points, bands at 3 k-points): 83 s on 16 vCPUs (AMD EPYC).", "Our DFT code, r²SCAN single point with band energies (16 atoms, 96 k-points, bands at 4 k-points): 16 s on 4 vCPUs (AMD EPYC).", "Our DFT code, r²SCAN DFPT Γ-point phonons, permittivity and Born charges with their ground state (16 atoms, 72 k-points, further k-points of its own for the field's response): 53 s on 16 vCPUs (AMD EPYC).", "Our DFT code, r²SCAN DFPT Γ-point phonons with their ground state (16 atoms, 280 k-points): 2.0 min on 16 vCPUs (AMD EPYC).", "pydefect, finite-size charge corrections, 16 runs: 2 to 3 s each on 4 vCPUs (AMD EPYC), summing to 42 s.", "Its runs, timed or not, include those on the perfect crystal, and the semilocal search for the defect's structures."]}}